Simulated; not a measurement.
{"formula": "Nd2O3", "space_group": "Ia-3", "property": "infrared spectrum", "method": {"name": "r²SCAN, from the harmonic vibrations at Γ and the Born charges", "program": "our DFT code", "known_error": "In our tests of r²SCAN on 200 measured infrared and Raman lines of 41 crystals, half of the frequencies were within 1.6% and nine in ten within 7%, soft ones worst, but no intensity was compared with a measurement; none of those tests used our PAW files with 4f in the core."}, "notes": ["By symmetry, the optical modes are 4Ag + 4Eg + 14Tg, seen in Raman spectra alone; 16Tu, seen in infrared spectra alone; and 5Au + 5Eu, seen in neither.", "Only a few kinds of bond are examined in naming a mode's motion, so it may also stretch others.", "The lines are at their harmonic, transverse frequencies. Stability away from Γ wasn't calculated. Intensities are areas, averaged over directions and for a mole of the formula as it's written. A relative one has the largest as 100, and is null where symmetry forbids the line. Only the main shares of the kinetic energy are given.", "The remaining notes are on the crystal's structure and ground state.", "Nd is calculated as trivalent, with its 4f electrons held in the core, so their moment and levels are left out. Its PAW file is pslibrary's, regenerated with an added f projector that was set by agreement with VASP.", "The gap in r²SCAN is usually too narrow, but the 4f levels that are left out, above all Pr's and Tb's, can really lie inside a wide gap, and make the real one narrower still."], "structure": {"cell": {"a": 11.14}, "sites": [["Nd", "8a", 0, 0, 0], ["Nd", "24d", 0.2807, 0, 0.25], ["O", "48e", 0.1004, 0.1406, 0.6286]], "relaxed_in": "r²SCAN", "starting_structure": "a calculated one from the Materials Project"}, "values": {"infrared_active_lines": 16, "strongest_line_cm-1": 253, "its_intensity_km_per_mol": 1805, "total_intensity_km_per_mol": 4313, "highest_polar_longitudinal_frequency_cm-1": 567, "lines": [{"frequency_cm-1": 78, "symmetry": "Au", "relative_intensity": null, "raman_active": false, "kinetic_energy": "Nd 95%"}, {"frequency_cm-1": 84, "symmetry": "Tu", "relative_intensity": 0, "raman_active": false, "kinetic_energy": "Nd 94%"}, {"frequency_cm-1": 93, "symmetry": "Eu", "relative_intensity": null, "raman_active": false, "kinetic_energy": "Nd 95%"}, {"frequency_cm-1": 95, "symmetry": "Tg", "relative_intensity": null, "raman_active": true, "kinetic_energy": "Nd 94%"}, {"frequency_cm-1": 99, "symmetry": "Tg", "relative_intensity": null, "raman_active": true, "kinetic_energy": "Nd 95%"}, {"frequency_cm-1": 114, "symmetry": "Tu", "relative_intensity": 0, "raman_active": false, "kinetic_energy": "Nd 96%"}, {"frequency_cm-1": 118, "symmetry": "Ag", "relative_intensity": null, "raman_active": true, "kinetic_energy": "Nd 94%"}, {"frequency_cm-1": 124, "symmetry": "Tu", "relative_intensity": 0, "raman_active": false, "kinetic_energy": "Nd 96%"}, {"frequency_cm-1": 132, "symmetry": "Tu", "relative_intensity": 0, "raman_active": false, "kinetic_energy": "Nd 98%"}, {"frequency_cm-1": 138, "symmetry": "Tg", "relative_intensity": null, "raman_active": true, "kinetic_energy": "Nd 96%"}, {"frequency_cm-1": 146, "symmetry": "Tu", "relative_intensity": 0, "raman_active": false, "kinetic_energy": "Nd 96%"}, {"frequency_cm-1": 147, "symmetry": "Eg", "relative_intensity": null, "raman_active": true, "kinetic_energy": "Nd 95%"}, {"frequency_cm-1": 173, "symmetry": "Au", "relative_intensity": null, "raman_active": false, "kinetic_energy": "Nd 94%"}, {"frequency_cm-1": 178, "symmetry": "Tg", "relative_intensity": null, "raman_active": true, "kinetic_energy": "Nd 94%"}, {"frequency_cm-1": 182, "symmetry": "Tu", "relative_intensity": 0, "raman_active": false, "kinetic_energy": "Nd 92%"}, {"frequency_cm-1": 183, "symmetry": "Eu", "relative_intensity": null, "raman_active": false, "kinetic_energy": "Nd 95%"}, {"frequency_cm-1": 184, "symmetry": "Tg", "relative_intensity": null, "raman_active": true, "kinetic_energy": "Nd 95%"}, {"frequency_cm-1": 222, "symmetry": "Tu", "relative_intensity": 0, "raman_active": false, "kinetic_energy": "Nd 99%"}, {"frequency_cm-1": 253, "symmetry": "Tu", "relative_intensity": 100, "raman_active": false, "kinetic_energy": "O 87%", "motion": "stretches Nd–O"}, {"frequency_cm-1": 272, "symmetry": "Au", "relative_intensity": null, "raman_active": false, "kinetic_energy": "O 96%", "motion": "stretches Nd–O"}, {"frequency_cm-1": 282, "symmetry": "Tu", "relative_intensity": 18, "raman_active": false, "kinetic_energy": "O 91%", "motion": "stretches Nd–O"}, {"frequency_cm-1": 286, "symmetry": "Tg", "relative_intensity": null, "raman_active": true, "kinetic_energy": "O 95%", "motion": "stretches Nd–O"}, {"frequency_cm-1": 289, "symmetry": "Tg", "relative_intensity": null, "raman_active": true, "kinetic_energy": "O 98%", "motion": "stretches Nd–O"}, {"frequency_cm-1": 296, "symmetry": "Tu", "relative_intensity": 16, "raman_active": false, "kinetic_energy": "O 95%", "motion": "stretches Nd–O"}, {"frequency_cm-1": 301, "symmetry": "Eg", "relative_intensity": null, "raman_active": true, "kinetic_energy": "O 98%", "motion": "stretches Nd–O"}, {"frequency_cm-1": 309, "symmetry": "Eu", "relative_intensity": null, "raman_active": false, "kinetic_energy": "O 97%", "motion": "stretches Nd–O"}, {"frequency_cm-1": 314, "symmetry": "Tu", "relative_intensity": 9, "raman_active": false, "kinetic_energy": "O 98%", "motion": "stretches Nd–O"}, {"frequency_cm-1": 324, "symmetry": "Tg", "relative_intensity": null, "raman_active": true, "kinetic_energy": "O 98%", "motion": "stretches Nd–O"}, {"frequency_cm-1": 328, "symmetry": "Tu", "relative_intensity": 73, "raman_active": false, "kinetic_energy": "O 94%", "motion": "stretches Nd–O"}, {"frequency_cm-1": 336, "symmetry": "Ag", "relative_intensity": null, "raman_active": true, "kinetic_energy": "O 98%"}, {"frequency_cm-1": 352, "symmetry": "Tg", "relative_intensity": null, "raman_active": true, "kinetic_energy": "O 97%", "motion": "stretches Nd–O"}, {"frequency_cm-1": 358, "symmetry": "Eu", "relative_intensity": null, "raman_active": false, "kinetic_energy": "O 96%", "motion": "stretches Nd–O"}, {"frequency_cm-1": 359, "symmetry": "Eg", "relative_intensity": null, "raman_active": true, "kinetic_energy": "O 97%", "motion": "stretches Nd–O"}, {"frequency_cm-1": 361, "symmetry": "Tg", "relative_intensity": null, "raman_active": true, "kinetic_energy": "O 96%", "motion": "stretches Nd–O"}, {"frequency_cm-1": 363, "symmetry": "Tu", "relative_intensity": 10, "raman_active": false, "kinetic_energy": "O 98%", "motion": "stretches Nd–O"}, {"frequency_cm-1": 379, "symmetry": "Ag", "relative_intensity": null, "raman_active": true, "kinetic_energy": "O 96%", "motion": "stretches Nd–O"}, {"frequency_cm-1": 397, "symmetry": "Tg", "relative_intensity": null, "raman_active": true, "kinetic_energy": "O 97%", "motion": "stretches Nd–O"}, {"frequency_cm-1": 404, "symmetry": "Au", "relative_intensity": null, "raman_active": false, "kinetic_energy": "O 97%", "motion": "stretches Nd–O"}, {"frequency_cm-1": 408, "symmetry": "Tu", "relative_intensity": 3, "raman_active": false, "kinetic_energy": "O 99%", "motion": "stretches Nd–O"}, {"frequency_cm-1": 424, "symmetry": "Tg", "relative_intensity": null, "raman_active": true, "kinetic_energy": "O 99%", "motion": "stretches Nd–O"}, {"frequency_cm-1": 430, "symmetry": "Tu", "relative_intensity": 0, "raman_active": false, "kinetic_energy": "O 99%", "motion": "stretches Nd–O"}, {"frequency_cm-1": 469, "symmetry": "Au", "relative_intensity": null, "raman_active": false, "kinetic_energy": "O 97%", "motion": "stretches Nd–O"}, {"frequency_cm-1": 498, "symmetry": "Tg", "relative_intensity": null, "raman_active": true, "kinetic_energy": "O 97%", "motion": "stretches Nd–O"}, {"frequency_cm-1": 519, "symmetry": "Tu", "relative_intensity": 7, "raman_active": false, "kinetic_energy": "O 97%", "motion": "stretches Nd–O"}, {"frequency_cm-1": 527, "symmetry": "Ag", "relative_intensity": null, "raman_active": true, "kinetic_energy": "O 100%", "motion": "stretches Nd–O"}, {"frequency_cm-1": 534, "symmetry": "Eg", "relative_intensity": null, "raman_active": true, "kinetic_energy": "O 100%", "motion": "stretches Nd–O"}, {"frequency_cm-1": 544, "symmetry": "Eu", "relative_intensity": null, "raman_active": false, "kinetic_energy": "O 97%", "motion": "stretches Nd–O"}, {"frequency_cm-1": 548, "symmetry": "Tg", "relative_intensity": null, "raman_active": true, "kinetic_energy": "O 97%", "motion": "stretches Nd–O"}]}, "measured": ["The measured highest Raman-active phonon that isn't an LO mode is 539 cm⁻¹, by Raman scattering (quoted by Abrashev et al., Journal of Applied Physics, 2014).", "A measured frequency includes anharmonicity, which a harmonic one leaves out, and a mode that the measurement doesn't see can lie higher."], "ground_state": {"method": "r²SCAN", "program": "our DFT code", "energy_above_hull_meV_per_atom": 0, "magnetic_order_without_4f_moments": "none"}, "notes_on_the_results": {"notes": ["The Born charges, as means over directions and each element's atoms, are 3.86 for Nd and −2.58 for O. A line's dipole needn't follow from the mean Born charges, since their principal values run from 2.96 to 4.55 for Nd. A flat surface's strongest phonon polariton, at which the permittivity is −1, lies at 543 cm⁻¹, and most of its motion is that of lines of higher frequency than the one at 253 cm⁻¹."]}, "run_times": {"this_property": ["Our DFT code, r²SCAN DFPT Γ-point phonons, permittivity and Born charges with their ground state (40 atoms, 3×3×3 k-mesh): 9.8 min on 16 vCPUs (AMD EPYC)."]}}